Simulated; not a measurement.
{"series": "surface segregation, as the face changes (dopant: In; crystal: Si; cover: Cl)", "what_changes": "the face", "about": "These values are gathered from the members' own records, and the series may have further members that aren't given here. A pair of members is compared in the methods that have both. The methods disagree on it if two put it in opposite orders, each by more than any stated margin, and it's otherwise too close to tell if one is within that margin. Signs are counted likewise. A percentage is null where the mean size is within the margin. Agreement between methods doesn't show that they're right.", "quantities": [{"quantity": "the segregation energy from a deep layer to the lowest site in the outermost layer of the atoms that it replaces, with any cover left in place, in eV", "methods_and_checks": ["Plane-wave PAW DFT on slabs in the DFT code, with no zero-point terms. The structures were relaxed with r²SCAN+rVV10, and any other method is a single point on those. This sort of step missed our check against measurements. Against 6 measured segregation enthalpies on Si(001) and Ge(001), r²SCAN+rVV10 was off by 0.29 eV on average (53% of their mean size), and too low in 4. On the same structures the error was 0.30 eV (53%) in HSE06-D3(BJ), 0.26 eV (47%) in rev-vdW-DF2, 0.28 eV (51%) in RPBE. Of 9 differences over 0.3 eV between those cases, r²SCAN+rVV10 had the right sign in 8, and was off by 0.39 eV (72%) on average. The references are all one laboratory's, from growth that may not have reached equilibrium, and no compound was checked. RPBE has no dispersion term, so can put a state that dispersion binds, as it does a large adsorbed molecule, far too high. The methods' agreement is therefore also counted without it. "], "members": [{"member": "(001)-2×1", "note": "The program warned of one of its states in HSE06-D3(BJ).", "r²SCAN+rVV10": -0.53, "HSE06-D3(BJ)": -0.48, "rev-vdW-DF2": -0.53, "RPBE": -0.61}, {"member": "(110)", "note": "The program warned of one of its states in HSE06-D3(BJ).", "r²SCAN+rVV10": -0.24, "HSE06-D3(BJ)": -0.22, "rev-vdW-DF2": -0.25, "RPBE": -0.31}], "agreement": {"margin": 0.03, "all methods but RPBE": {"on_each_member's_sign": {"agree": 2, "disagree": 0}, "on_each_pair's_order": {"agree": 1, "disagree": 0}}, "all methods": {"on_each_member's_sign": {"agree": 2, "disagree": 0}, "on_each_pair's_order": {"agree": 1, "disagree": 0}}, "HSE06-D3(BJ) against r²SCAN+rVV10": {"on_each_member's_sign": {"agree": 2, "disagree": 0}, "on_each_pair's_order": {"agree": 1, "disagree": 0}, "mean_difference": 0.035, "mean_absolute_difference_as_percent_of_the_mean_size": 9.1, "mean_absolute_difference_in_changes_between_members_as_percent_of_their_mean_size": 10.3}, "rev-vdW-DF2 against r²SCAN+rVV10": {"on_each_member's_sign": {"agree": 2, "disagree": 0}, "on_each_pair's_order": {"agree": 1, "disagree": 0}, "mean_difference": -0.005, "mean_absolute_difference_as_percent_of_the_mean_size": 1.3, "mean_absolute_difference_in_changes_between_members_as_percent_of_their_mean_size": 3.4}, "RPBE against r²SCAN+rVV10": {"on_each_member's_sign": {"agree": 2, "disagree": 0}, "on_each_pair's_order": {"agree": 1, "disagree": 0}, "mean_difference": -0.075, "mean_absolute_difference_as_percent_of_the_mean_size": 19.5, "mean_absolute_difference_in_changes_between_members_as_percent_of_their_mean_size": 3.4}}}, {"quantity": "the segregation energy from a deep layer to the lowest site in the second outermost layer of the atoms that it replaces, with any cover left in place, in eV", "methods_and_checks": ["Plane-wave PAW DFT on slabs in the DFT code, with no zero-point terms. The structures were relaxed with r²SCAN+rVV10, and any other method is a single point on those. This sort of step missed our check against measurements. Against 6 measured segregation enthalpies on Si(001) and Ge(001), r²SCAN+rVV10 was off by 0.29 eV on average (53% of their mean size), and too low in 4. On the same structures the error was 0.30 eV (53%) in HSE06-D3(BJ), 0.26 eV (47%) in rev-vdW-DF2, 0.28 eV (51%) in RPBE. Of 9 differences over 0.3 eV between those cases, r²SCAN+rVV10 had the right sign in 8, and was off by 0.39 eV (72%) on average. The references are all one laboratory's, from growth that may not have reached equilibrium, and no compound was checked. RPBE has no dispersion term, so can put a state that dispersion binds, as it does a large adsorbed molecule, far too high. The methods' agreement is therefore also counted without it. "], "members": [{"member": "(001)-2×1", "note": "The program warned of one of its states in HSE06-D3(BJ).", "r²SCAN+rVV10": -0.17, "HSE06-D3(BJ)": -0.15, "rev-vdW-DF2": -0.2, "RPBE": -0.19}, {"member": "(110)", "note": "The program warned of one of its states in HSE06-D3(BJ).", "r²SCAN+rVV10": -0.06, "HSE06-D3(BJ)": -0.01, "rev-vdW-DF2": -0.1, "RPBE": -0.08}], "agreement": {"margin": 0.03, "all methods but RPBE": {"on_each_member's_sign": {"agree": 1, "disagree": 0, "too_close_to_tell": 1}, "on_each_pair's_order": {"agree": 1, "disagree": 0}}, "all methods": {"on_each_member's_sign": {"agree": 1, "disagree": 0, "too_close_to_tell": 1}, "on_each_pair's_order": {"agree": 1, "disagree": 0}}, "HSE06-D3(BJ) against r²SCAN+rVV10": {"on_each_member's_sign": {"agree": 1, "disagree": 0, "too_close_to_tell": 1}, "on_each_pair's_order": {"agree": 1, "disagree": 0}, "mean_difference": 0.035, "mean_absolute_difference_as_percent_of_the_mean_size": 30.4, "mean_absolute_difference_in_changes_between_members_as_percent_of_their_mean_size": 27.3}, "rev-vdW-DF2 against r²SCAN+rVV10": {"on_each_member's_sign": {"agree": 2, "disagree": 0}, "on_each_pair's_order": {"agree": 1, "disagree": 0}, "mean_difference": -0.035, "mean_absolute_difference_as_percent_of_the_mean_size": 30.4, "mean_absolute_difference_in_changes_between_members_as_percent_of_their_mean_size": 9.1}, "RPBE against r²SCAN+rVV10": {"on_each_member's_sign": {"agree": 2, "disagree": 0}, "on_each_pair's_order": {"agree": 1, "disagree": 0}, "mean_difference": -0.02, "mean_absolute_difference_as_percent_of_the_mean_size": 17.4, "mean_absolute_difference_in_changes_between_members_as_percent_of_their_mean_size": 0.0}}}, {"quantity": "the segregation energy from a deep layer to a bare top site, whose covering atom goes to the gas as half a molecule, in eV", "methods_and_checks": ["Plane-wave PAW DFT on slabs in the DFT code, with no zero-point terms. The structures were relaxed with r²SCAN+rVV10, and any other method is a single point on those. This sort of step missed our check against measurements. Against 6 measured segregation enthalpies on Si(001) and Ge(001), r²SCAN+rVV10 was off by 0.29 eV on average (53% of their mean size), and too low in 4. On the same structures the error was 0.30 eV (53%) in HSE06-D3(BJ), 0.26 eV (47%) in rev-vdW-DF2, 0.28 eV (51%) in RPBE. Of 9 differences over 0.3 eV between those cases, r²SCAN+rVV10 had the right sign in 8, and was off by 0.39 eV (72%) on average. The references are all one laboratory's, from growth that may not have reached equilibrium, and no compound was checked. RPBE has no dispersion term, so can put a state that dispersion binds, as it does a large adsorbed molecule, far too high. The methods' agreement is therefore also counted without it. "], "members": [{"member": "(001)-2×1", "r²SCAN+rVV10": 1.09, "HSE06-D3(BJ)": 0.93, "rev-vdW-DF2": 0.97, "RPBE": 0.65}, {"member": "(110)", "note": "The program warned of one of its states in HSE06-D3(BJ).", "r²SCAN+rVV10": 0.98, "HSE06-D3(BJ)": 0.74, "rev-vdW-DF2": 0.83, "RPBE": 0.27}], "agreement": {"margin": 0.03, "all methods but RPBE": {"on_each_member's_sign": {"agree": 2, "disagree": 0}, "on_each_pair's_order": {"agree": 1, "disagree": 0}}, "all methods": {"on_each_member's_sign": {"agree": 2, "disagree": 0}, "on_each_pair's_order": {"agree": 1, "disagree": 0}}, "HSE06-D3(BJ) against r²SCAN+rVV10": {"on_each_member's_sign": {"agree": 2, "disagree": 0}, "on_each_pair's_order": {"agree": 1, "disagree": 0}, "mean_difference": -0.2, "mean_absolute_difference_as_percent_of_the_mean_size": 19.3, "mean_absolute_difference_in_changes_between_members_as_percent_of_their_mean_size": 72.7}, "rev-vdW-DF2 against r²SCAN+rVV10": {"on_each_member's_sign": {"agree": 2, "disagree": 0}, "on_each_pair's_order": {"agree": 1, "disagree": 0}, "mean_difference": -0.135, "mean_absolute_difference_as_percent_of_the_mean_size": 13.0, "mean_absolute_difference_in_changes_between_members_as_percent_of_their_mean_size": 27.3}, "RPBE against r²SCAN+rVV10": {"on_each_member's_sign": {"agree": 2, "disagree": 0}, "on_each_pair's_order": {"agree": 1, "disagree": 0}, "mean_difference": -0.575, "mean_absolute_difference_as_percent_of_the_mean_size": 55.6, "mean_absolute_difference_in_changes_between_members_as_percent_of_their_mean_size": 245.5}}}]}